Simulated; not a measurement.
{"material": "amorphous SiO₂/largely crystalline HfO₂ with an oxide layer of 75% Sr and 25% V", "family": "dipole layers between amorphous silica and largely crystalline hafnia", "design": {"dopant": "V", "codopant": "Sr", "share": 75}, "added_cations_1e14_per_cm2": {"Sr": 5.44, "V": 1.81}, "method": "Learned potentials made this structure. NEP89 quenched the two films, and PET-MAD relaxed them, and then, with every mass set to 25 u, melted the middle of the stack at 5000 K, held it at 3200 K for 4.5 ps, cooled it to 1400 K in 9 ps and then to 100 K, and relaxed it. r²SCAN at 500 eV (PAW, Γ point, dipole correction) then relaxed it for up to 12 steps, towards 0.12 eV/Å. Atoms tagged 0 stayed where the potentials put them, and those tagged 2 moved as one body. The undoped stacks' and crystalline oxides' values were calculated beforehand in the DFT code, with the same PAW files. A threshold shift is the vacuum step of a blank, which is the same stack with a layer of HfO₂, less this stack's.", "check_against_measurements": "This method missed its check: for six elements, differences between mean shifts were 0.32 V off, where 0.25 was allowed and predicting no change gives 0.44. That supports a large change's direction, and not its size. The other quantities are unchecked. Measured with Sr alone, in other stacks: the most negative of five caps of unknown dose (Kirsch et al., Applied Physics Letters, 2008), whose shifts were 0.25 to 0.6 V in size (Sivasubramani et al., VLSI Symposium 2007). No measured shift was compared for V.", "limits": "There is no silicon channel, gate metal or fixed charge, and the layer was put at the interface by hand. The potentials have no explicit long-range electrostatics. PET-MAD's energies favour large dipoles more than r²SCAN's do, so it probably exaggerates differences between layers. The slab's free faces can set its gap. The melt's height is fixed by an assumed volume for each oxide, which the added thickness mostly repeats.", "note": "This is one small glass. Its step scatters from glass to glass by 0.6 to 1.2 V, depending on the layer, so only the mean of many is a prediction. A state's shares are as the DFT code divides it among the atoms, and another division would give other shares.", "zero_of_the_shifts": "The blank only adds HfO₂ to HfO₂, which should shift nothing, yet its vacuum step lies 0.26 ± 0.05 V from that of the stack with no layer, for an unknown cause. So the zero of these shifts is unsure by about that much, and those from the blank were mostly more negative than the measured ones.", "threshold_shift_of_all_cells_V": {"mean": -0.966, "standard_error": 0.083, "cells": 128, "mean_from_the_stack_with_no_layer": -0.702}, "r2SCAN": {"vacuum_step_hafnia_less_silica_eV": -1.586, "slab_gap_eV": 2.497, "highest_filled_state_shares": {"O": 0.94, "Si": 0.04, "Hf": 0.0, "Sr": 0.02, "V": 0.0}, "lowest_empty_state_shares": {"O": 0.27, "Si": 0.0, "Hf": 0.04, "Sr": 0.01, "V": 0.68}, "threshold_shift_V": 0.066, "largest_force_left_eV_per_angstrom": 0.525, "dopants": {"Sr": {"effective_coordination_number": 5.59, "oxygen_bond_angstrom": 2.546, "share_of_its_oxygens_on_Si": 0.43, "share_of_its_oxygens_on_Hf": 0.61}, "V": {"effective_coordination_number": 3.91, "oxygen_bond_angstrom": 1.71, "share_of_its_oxygens_on_Si": 0.0, "share_of_its_oxygens_on_Hf": 0.75}}, "Si_O_Si_bridges": 44, "oxygens_on_one_Si": 8, "O_O_bonds": 0}, "structure_from_the_learned_potentials": {"cell_angstrom": [10.5, 10.5, 29.0], "elements": "O Si O Si O O O Si O O Si Si O O Si Si O Si O Si O O O O O O Si O O Si Si O Si O O O O O O O O O Si O Si Si Si Si O O O O O O O O Si Si O O O O Si Si O O Si O O O O Si O O Hf O Hf O O O O O O O Hf Hf O Hf O O O O O O O O O O O Hf O Hf O O O Hf Hf O Hf O Hf O O O O Hf O O O O O Hf Hf Hf O Hf O Hf O O O O O Hf Hf O Hf Hf Hf O Hf O Hf O Sr Sr Sr Sr V O O O O Sr O O O O O O V Sr O", "tags": "1001101011100111000101100011100111001000000110010111100010001011001111101211211111111112221221112222222121112221222121212221111122212112222111221111111111111111111", "positions_angstrom": [[6.026, 1.612, 11.916], [8.084, 5.656, 6.447], [2.458, 1.23, 7.643], [1.97, 0.922, 11.652], [4.266, 6.209, 9.78], [4.621, 7.228, 5.352], [2.473, 3.31, 9.634], [8.967, 0.831, 7.031], [1.618, 6.929, 13.384], [5.739, 8.211, 10.339], [3.063, 3.631, 11.087], [7.81, 8.662, 6.648], [7.625, 8.585, 8.282], [8.207, 6.373, 10.48], [2.299, 6.568, 11.99], [6.598, 9.198, 9.412], [8.011, 5.58, 8.075], [2.859, 3.557, 5.614], [8.404, 7.239, 6.12], [6.969, 9.57, 14.803], [5.014, 1.647, 7.09], [9.912, 9.819, 13.675], [8.461, 5.51, 13.001], [6.356, 9.006, 6.016], [0.539, 3.223, 7.812], [4.599, 8.04, 7.815], [6.002, 2.926, 10.938], [9.653, 4.294, 10.034], [3.801, 7.272, 12.078], [5.016, 5.669, 5.766], [3.93, 6.607, 8.242], [7.292, 10.142, 10.554], [1.213, 7.374, 9.092], [2.372, 4.925, 11.781], [9.648, 1.973, 6.083], [4.716, 5.544, 7.344], [1.425, 0.83, 10.076], [10.43, 6.488, 8.799], [6.643, 5.344, 5.682], [5.637, 10.237, 8.605], [2.336, 6.854, 7.999], [2.965, 3.714, 7.226], [6.07, 1.26, 8.237], [7.23, 3.916, 11.336], [5.0, 6.968, 11.018], [10.417, 3.417, 6.293], [4.815, 8.59, 6.286], [9.867, 0.15, 12.299], [9.85, 0.458, 8.326], [10.007, 9.86, 10.887], [8.528, 1.096, 12.254], [2.737, 2.316, 11.953], [1.613, 7.162, 10.651], [3.967, 4.629, 5.019], [7.546, 1.38, 7.59], [0.984, 8.976, 8.891], [7.073, 0.384, 11.975], [3.644, 0.997, 6.501], [3.87, 9.921, 6.071], [9.304, 4.615, 6.062], [4.664, 3.792, 11.128], [1.226, 3.705, 5.31], [9.128, 5.603, 9.318], [7.532, 5.531, 11.699], [8.76, 9.914, 6.244], [3.258, 1.998, 5.254], [0.295, 10.299, 9.484], [6.793, 9.841, 13.176], [6.04, 2.333, 9.442], [6.056, 6.168, 11.939], [2.638, 10.144, 12.238], [2.073, 2.758, 8.178], [10.284, 0.281, 17.485], [3.165, 9.05, 22.159], [10.3, 3.956, 19.567], [8.371, 7.818, 20.328], [1.412, 7.935, 22.445], [1.143, 5.455, 19.698], [10.159, 2.368, 15.011], [10.376, 3.287, 17.709], [4.798, 2.402, 20.322], [5.492, 3.723, 16.732], [3.41, 2.079, 18.078], [2.873, 7.729, 18.157], [3.11, 1.082, 19.841], [3.005, 6.596, 19.825], [6.27, 4.89, 19.422], [10.163, 0.022, 23.547], [8.412, 4.12, 23.974], [4.911, 4.119, 23.981], [6.191, 10.436, 17.772], [8.414, 1.314, 23.922], [1.415, 9.374, 23.971], [4.87, 7.427, 20.302], [5.457, 9.407, 15.37], [1.231, 2.467, 20.273], [10.162, 9.05, 22.158], [8.411, 9.372, 23.973], [4.912, 6.563, 23.924], [3.164, 5.27, 23.55], [10.16, 1.273, 21.963], [3.165, 0.019, 23.55], [1.41, 6.564, 23.916], [8.942, 2.571, 20.214], [1.409, 1.315, 23.92], [10.053, 0.904, 19.834], [10.185, 6.986, 19.823], [8.31, 0.006, 19.742], [6.663, 0.02, 23.55], [3.165, 3.8, 22.159], [8.411, 2.684, 22.448], [4.597, 10.311, 19.888], [6.659, 3.801, 22.16], [3.164, 1.273, 21.968], [4.913, 9.371, 23.977], [0.048, 0.331, 15.449], [6.657, 6.524, 21.968], [3.546, 5.086, 18.646], [6.66, 9.052, 22.158], [10.401, 7.925, 18.118], [10.162, 6.522, 21.963], [8.411, 7.935, 22.447], [6.661, 5.269, 23.552], [1.462, 9.221, 17.778], [1.931, 0.922, 15.357], [6.367, 0.739, 19.728], [8.982, 5.429, 19.375], [4.777, 8.705, 17.206], [1.415, 4.122, 23.973], [3.164, 6.523, 21.966], [4.916, 1.314, 23.926], [7.957, 3.301, 16.167], [8.414, 6.561, 23.917], [4.969, 3.688, 18.638], [6.698, 6.698, 19.792], [10.164, 3.798, 22.158], [4.913, 7.933, 22.448], [1.414, 2.684, 22.446], [10.164, 5.27, 23.546], [6.429, 7.529, 17.962], [6.477, 1.796, 16.574], [6.634, 2.269, 18.507], [4.912, 2.683, 22.45], [6.661, 1.275, 21.966], [9.841, 7.28, 14.134], [9.793, 3.49, 12.176], [6.487, 5.883, 15.958], [3.162, 8.992, 14.182], [3.159, 1.831, 16.255], [0.91, 9.002, 15.809], [2.74, 3.36, 15.854], [1.461, 7.871, 20.408], [10.033, 5.12, 15.638], [8.309, 9.124, 17.623], [4.7, 1.511, 15.595], [7.721, 0.394, 15.511], [1.416, 10.454, 19.499], [7.815, 8.245, 15.213], [0.521, 1.288, 12.414], [4.371, 7.142, 16.014], [9.646, 3.562, 16.127], [2.489, 5.718, 16.482], [3.238, 10.028, 17.146]]}, "structure_after_r2SCAN": {"cell_angstrom": [10.5, 10.5, 29.0], "elements": "O Si O Si O O O Si O O Si Si O O Si Si O Si O Si O O O O O O Si O O Si Si O Si O O O O O O O O O Si O Si Si Si Si O O O O O O O O Si Si O O O O Si Si O O Si O O O O Si O O Hf O Hf O O O O O O O Hf Hf O Hf O O O O O O O O O O O Hf O Hf O O O Hf Hf O Hf O Hf O O O O Hf O O O O O Hf Hf Hf O Hf O Hf O O O O O Hf Hf O Hf Hf Hf O Hf O Hf O Sr Sr Sr Sr V O O O O Sr O O O O O O V Sr O", "tags": "1001101011100111000101100011100111001000000110010111100010001011001111101211211111111112221221112222222121112221222121212221111122212112222111221111111111111111111", "positions_angstrom": [[6.029, 1.628, 11.886], [8.084, 5.656, 6.447], [2.458, 1.23, 7.643], [1.946, 0.868, 11.569], [4.287, 6.212, 9.772], [4.621, 7.228, 5.352], [2.49, 3.302, 9.624], [8.967, 0.831, 7.031], [1.544, 6.809, 13.336], [5.725, 8.245, 10.371], [3.051, 3.579, 11.091], [7.81, 8.662, 6.648], [7.625, 8.585, 8.282], [8.205, 6.398, 10.462], [2.266, 6.492, 11.952], [6.59, 9.192, 9.395], [8.011, 5.58, 8.075], [2.859, 3.557, 5.614], [8.404, 7.239, 6.12], [6.762, 9.433, 14.557], [5.014, 1.647, 7.09], [9.829, 9.665, 13.536], [8.41, 5.447, 12.974], [6.356, 9.006, 6.016], [0.539, 3.223, 7.812], [4.599, 8.04, 7.815], [5.978, 2.934, 10.909], [9.637, 4.31, 10.042], [3.771, 7.193, 12.076], [5.016, 5.669, 5.766], [3.93, 6.607, 8.242], [7.326, 10.189, 10.454], [1.212, 7.377, 9.078], [2.338, 4.861, 11.773], [9.648, 1.973, 6.083], [4.716, 5.544, 7.344], [1.377, 0.866, 10.012], [10.43, 6.488, 8.799], [6.643, 5.344, 5.682], [5.637, 10.237, 8.605], [2.336, 6.854, 7.999], [2.965, 3.714, 7.226], [6.07, 1.26, 8.237], [7.207, 3.926, 11.258], [4.993, 6.974, 11.018], [10.417, 3.417, 6.293], [4.815, 8.59, 6.286], [9.822, 0.078, 12.217], [9.85, 0.458, 8.326], [9.972, 9.819, 10.806], [8.5, 1.044, 12.236], [2.716, 2.248, 11.924], [1.612, 7.131, 10.629], [3.967, 4.629, 5.019], [7.546, 1.38, 7.59], [0.984, 8.976, 8.891], [7.043, 0.374, 11.882], [3.644, 0.997, 6.501], [3.87, 9.921, 6.071], [9.304, 4.615, 6.062], [4.642, 3.782, 11.163], [1.226, 3.705, 5.31], [9.128, 5.613, 9.31], [7.529, 5.517, 11.646], [8.76, 9.914, 6.244], [3.258, 1.998, 5.254], [0.286, 10.294, 9.45], [6.629, 9.75, 12.949], [5.997, 2.348, 9.419], [6.061, 6.174, 11.934], [2.624, 10.058, 12.037], [2.073, 2.758, 8.178], [10.079, 0.026, 17.195], [2.83, 8.804, 21.624], [9.882, 3.713, 19.195], [8.037, 7.58, 19.793], [1.078, 7.689, 21.91], [0.771, 5.18, 19.272], [10.056, 2.13, 14.725], [9.932, 2.939, 17.353], [4.478, 2.143, 19.739], [5.252, 3.63, 16.198], [3.173, 1.926, 17.457], [2.6, 7.384, 17.643], [2.979, 0.652, 19.202], [2.674, 6.249, 19.298], [5.889, 4.581, 19.092], [9.829, -0.224, 23.013], [8.077, 3.874, 23.439], [4.576, 3.873, 23.446], [5.897, 10.078, 17.486], [8.08, 1.068, 23.388], [1.08, 9.128, 23.436], [4.534, 7.15, 19.72], [5.26, 9.255, 15.126], [0.81, 2.282, 19.746], [9.828, 8.804, 21.623], [8.077, 9.126, 23.438], [4.578, 6.317, 23.389], [2.83, 5.024, 23.015], [9.825, 1.027, 21.428], [2.83, -0.227, 23.015], [1.075, 6.318, 23.382], [8.498, 2.345, 19.773], [1.074, 1.069, 23.385], [9.82, 0.716, 19.33], [9.82, 6.705, 19.302], [8.081, -0.212, 19.309], [6.328, -0.226, 23.015], [2.831, 3.554, 21.624], [8.076, 2.438, 21.913], [4.499, 10.063, 19.712], [6.324, 3.555, 21.625], [2.83, 1.027, 21.433], [4.579, 9.125, 23.442], [0.032, 0.126, 15.261], [6.323, 6.278, 21.433], [3.199, 4.798, 18.087], [6.326, 8.806, 21.623], [10.06, 7.616, 17.588], [9.828, 6.276, 21.428], [8.077, 7.689, 21.912], [6.327, 5.023, 23.017], [1.206, 8.86, 17.687], [1.927, 0.731, 15.102], [6.176, 0.552, 19.271], [8.568, 5.199, 18.847], [4.571, 8.456, 16.958], [1.081, 3.876, 23.438], [2.829, 6.277, 21.431], [4.582, 1.068, 23.391], [7.763, 3.274, 15.511], [8.079, 6.315, 23.382], [4.67, 3.464, 18.11], [6.39, 6.387, 19.287], [9.829, 3.552, 21.623], [4.578, 7.687, 21.914], [1.08, 2.438, 21.911], [9.829, 5.024, 23.012], [6.159, 7.217, 17.46], [6.332, 1.809, 16.004], [6.36, 2.055, 17.926], [4.577, 2.437, 21.915], [6.327, 1.029, 21.431], [9.75, 7.181, 14.087], [9.801, 3.435, 12.158], [6.183, 5.822, 15.241], [3.07, 8.898, 13.979], [3.09, 1.882, 15.665], [0.9, 8.843, 15.608], [2.574, 3.328, 15.11], [1.131, 7.649, 19.786], [10.138, 4.865, 15.298], [8.016, 8.909, 17.291], [4.602, 1.369, 15.025], [7.534, 0.236, 15.247], [1.111, 10.22, 19.28], [7.604, 8.091, 14.889], [0.507, 1.172, 12.372], [4.131, 7.062, 15.546], [9.48, 3.375, 15.732], [2.246, 5.624, 15.802], [3.012, 9.814, 17.442]]}, "run_times": ["melt and quench of 2 cells with the learned potential PET-MAD, 64 runs (163 atoms): 2,560 to 5,248 s each on 4 vCPUs (AMD EPYC, Intel Xeon).", "r²SCAN relaxation, 128 runs (163 atoms): 107 to 1,574 s each on 16 vCPUs (AMD EPYC, Intel Xeon).", "HSE06 single point, 4 runs (163 atoms): 439 to 1,027 s each on 16 vCPUs (AMD EPYC, Intel Xeon)."]}